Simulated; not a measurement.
{"formula": "Ba2NdNbO6", "space_group": "C2/m", "property": "orbital make-up of the electronic states", "method": {"name": "r²SCAN, with Löwdin's projections of the states", "program": "our DFT code", "known_error": "In our tests on 61 crystals, our DFT code and VASP agreed within 0.05 eV on a centre and 1 point on a share nine times in ten, but another choice of orbitals often changes a share by 10 to 60% of itself, and typically moves a centre by 0.1 eV, or by 0.3 for an early metal's d and 0.7 for a metal's p."}, "notes": ["Our DFT code projects the states on free atoms' orbitals, made orthogonal by Löwdin's method, and our own script averages over energy, so counts and shares are approximate.", "A shell's centre is the mean energy of the middle 80% of its filled states, over all its element's atoms, and its marks are the means around their 10% and 90% points. Its count includes its share of the bonds, so a formally empty shell has one too.", "What a shell has below the lowest energy that is counted, as in the 2s bands of N, O and F, is left out, so its count can be short.", "Energies are from the valence-band top, and states are counted down to −12 eV, or −17 for Ba 5p. A shell may have gaps between its marks, so its centre is a mean and needn't be a level. Weight in a distant band can pull a mark far out, and the centre too.", "The shares of the highest filled and the lowest empty state are means over any states that are degenerate with them. Those within 0.3 eV can differ, since a flatter band nearby can outweigh that state.", "The rest of the states lies in shells that aren't named, such as most elements' outer s, or in no orbital, as between the atoms. Most metals' empty p shells aren't projected on, so their neighbours' counts and shares take in part of that weight.", "The empty d shell of Ba is projected on for the shares, and not for the counts.", "The d shells of Ba and Nd are wide enough to take in part of the neighbours' states, so their weight in the filled states can be too high.", "These states are calculated without spin–orbit coupling, which would split Ba 5p.", "The remaining notes are on the crystal's structure and ground state.", "Nd is calculated as trivalent, with its 4f electrons held in the core, so their moment and levels are left out. Its PAW file is pslibrary's, regenerated with an added f projector that was set by agreement with VASP.", "The gap in r²SCAN is usually too narrow, but the 4f levels that are left out, above all Pr's and Tb's, can really lie inside a wide gap, and make the real one narrower still."], "structure": {"cell": {"a": 10.483, "b": 6.064, "c": 6.119, "beta": 125.28}, "sites": [["Ba", "4i", 0.2486, 0, 0.7434], ["Nd", "2a", 0, 0, 0], ["Nb", "2d", 0, 0.5, 0.5], ["O", "4i", 0.271, 0, 0.2061], ["O", "8j", 0.0351, 0.2678, 0.3072]], "relaxed_in": "r²SCAN", "starting_structure": "a measured one from the Crystallography Open Database"}, "values": {"filled_shells": {"Ba 5p": {"electrons_per_atom": 5.9, "centre_eV": -10.65, "lower_mark_eV": -10.8, "upper_mark_eV": -10.0}, "Nd 5d": {"electrons_per_atom": 1.4, "centre_eV": -2.17, "lower_mark_eV": -5.3, "upper_mark_eV": -0.8}, "Nb 4d": {"electrons_per_atom": 2.5, "centre_eV": -3.0, "lower_mark_eV": -3.6, "upper_mark_eV": -2.5}, "O 2p": {"electrons_per_atom": 5.0, "centre_eV": -1.47, "lower_mark_eV": -3.2, "upper_mark_eV": -0.3}}, "shares_within_0.3_eV_of_the_valence_band_top_percent": {"O 2p": 94, "Ba 5d": 2, "the rest": 3}, "shares_within_0.3_eV_of_the_conduction_band_bottom_percent": {"Nb 4d": 58, "Nd 5d": 25, "Ba 5d": 8, "O 2p": 7, "the rest": 3}, "shares_of_the_highest_filled_state_percent": {"O 2p": 96, "Ba 5d": 2, "the rest": 2}, "shares_of_the_lowest_empty_state_percent": {"Nb 4d": 61, "Nd 5d": 26, "Ba 5d": 8, "O 2p": 2, "the rest": 3}}, "ground_state": {"method": "r²SCAN", "program": "our DFT code", "energy_above_hull_meV_per_atom": 0, "magnetic_order_without_4f_moments": "none"}, "notes_on_the_results": {"notes": ["The highest energy at which Ba 5p holds most of the states is −10.44 eV, and the next band begins 6.60 eV above that."]}, "run_times": {"this_property": ["Our DFT code, r²SCAN single point with density of states, 2 runs (10 atoms, 6×6×6 k-mesh, 13×13×13 k-mesh for the density of states): 24 to 29 s each on 16 vCPUs (AMD EPYC).", "Of these, the runs added for the analysis of the shells (methods run: r²SCAN) used 6.4 vCPU-minutes.", "Of these, the runs added for the analysis of the band edges (methods run: r²SCAN) used 7.7 vCPU-minutes.", "A calculation may also rest on runs that weren't added for it."]}}